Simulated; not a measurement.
{"property": "core-level binding energies and their shifts (XPS)", "molecule": "Hacnac", "molecule_name": "4-methylamino-3-penten-2-one", "structure_from": "One conformer of a single free molecule, which r²SCAN+rVV10 in our DFT code relaxed from the learned potential OrbMol's. Some such vapours are largely dimers, and some of these compounds may never have been made.", "definition": "A binding energy is the energy that takes one electron out of that atom's core shell, with the other electrons relaxed and the nuclei held, as in the main line of an X-ray photoelectron spectrum (XPS). It counts from the vacuum level. A shift is this line less the other, so that a positive one is a higher binding energy. Its initial-state part is the change in the depth of the shell's Kohn–Sham level without a hole, and its final-state part is the rest, which is negative where the hole is better screened. Satellites, multiplets and vibrations are left out.", "method": "Plane-wave PAW DFT in VASP 6.6.1, in r²SCAN, HSE06, RPBE and PBEsol, all on that one structure, with a cutoff of 450 eV, real-space projectors, Gaussian smearing of 0.05 eV and a cube 17 Å wide, with the Coulomb kernel cut off. The PAW files are C, N_GW, O and H. Each energy is the difference of two self-consistent total energies, with and without the hole (ΔSCF). The hole is spherical and has no spin, and the rest of the core is frozen. The runs have no spin. The electron leaves the molecule. With a hole the bands' fillings are held, with few or no empty bands, so VASP's warnings of too few bands and of their order are expected. The energy is minimised until a step gains under 3 meV, or for at most 40 steps (twice, if those still gain over 30), in PBEsol from the ground state's orbitals, and then in each other functional from the last one's. That aims at the state which grows out of the ground state, though where the hole pulls an empty level down, electrons can drift into it. Charges are Bader's, from critic2, and count the hole's own. They're only a rough guide to a shift, since a hole makes its atom's basin swell, and the border between two atoms of one element moves easily.", "scale": "The calculation gives only differences, so each functional is made to match one measured line of each element, which no shift depends on: C 1s at 290.84 eV in CH4 gas (as given by Wang and Chong, 2025); N 1s at 405.52 eV in NH3 gas (as given by Jana and Herbert, 2023); O 1s at 539.9 eV in H2O gas (as given by Ozaki et al., 2016).", "known_errors": "Our lab check was on free molecules. r²SCAN missed 90 measured shifts between two gases or two atoms of one by 0.14 eV on average, or 7% of their mean size (HSE06 by 0.16 eV, RPBE by 0.21 eV and PBEsol by 0.17 eV), and by 0.8 at most, and had the right sign in 86 of the 86 of 0.2 eV or more. That met our own marks. On the molecules by which we chose the PAW files, r²SCAN's shifts differed on average from those of all-electron PySCF, whose whole core relaxes, by 0.05 eV for C (1%; 10 molecules; 0.03 eV in the final-state part alone), 0.04 eV for N (1%; 8 molecules; 0.02 eV in the final-state part alone) and 0.03 eV for O (2%; 8 molecules; 0.05 eV in the final-state part alone). A line also depends on its structure: bonds 0.02 Å shorter moved one molecule's Hf 4f by 0.22 eV.", "lines": [{"line": "C 1s", "atom": "C1", "which_is": "C bonded to 3 H and N", "atoms_like_it_with_itself": 1, "bond_lengths_ang": {"H": [1.09, 1.09, 1.09], "N": [1.44]}, "binding_energy_eV": {"r²SCAN": 291.97, "HSE06": 291.98, "RPBE": 291.87, "PBEsol": 291.94}, "shifts": [{"from": "free CH4's C bonded to 4 H", "eV": {"r²SCAN": 1.13, "HSE06": 1.14, "RPBE": 1.03, "PBEsol": 1.1}, "initial-state_part_in_r²SCAN_eV": 1.75, "final-state_part_in_r²SCAN_eV": -0.62}], "in_r²SCAN": {"bader_charge_without_and_with_the_hole_e": [0.38, -0.73]}}, {"line": "N 1s", "atom": "N2", "which_is": "N bonded to H and 2 C", "atoms_like_it_with_itself": 1, "bond_lengths_ang": {"H": [1.03], "C": [1.34, 1.44]}, "hydrogen_bonds": ["donated to O, 1.74 Å from the H"], "binding_energy_eV": {"r²SCAN": 405.04, "HSE06": 405.05, "RPBE": 404.94, "PBEsol": 405.11}, "shifts": [{"from": "free NH3's N bonded to 3 H", "eV": {"r²SCAN": -0.48, "HSE06": -0.47, "RPBE": -0.58, "PBEsol": -0.41}, "initial-state_part_in_r²SCAN_eV": 1.27, "final-state_part_in_r²SCAN_eV": -1.75}], "in_r²SCAN": {"bader_charge_without_and_with_the_hole_e": [-1.35, -1.32]}}, {"line": "C 1s", "atom": "C3", "which_is": "C bonded to N and 2 C", "atoms_like_it_with_itself": 1, "bond_lengths_ang": {"N": [1.34], "C": [1.38, 1.49]}, "binding_energy_eV": {"r²SCAN": 291.77, "HSE06": 291.92, "RPBE": 291.57, "PBEsol": 291.78}, "shifts": [{"from": "free CH4's C bonded to 4 H", "eV": {"r²SCAN": 0.93, "HSE06": 1.08, "RPBE": 0.73, "PBEsol": 0.94}, "initial-state_part_in_r²SCAN_eV": 2.27, "final-state_part_in_r²SCAN_eV": -1.34}], "in_r²SCAN": {"bader_charge_without_and_with_the_hole_e": [0.48, -0.69]}}, {"line": "C 1s", "atom": "C4", "which_is": "C bonded to 3 H and C", "atoms_like_it_with_itself": 1, "bond_lengths_ang": {"H": [1.09, 1.09, 1.09], "C": [1.49]}, "binding_energy_eV": {"r²SCAN": 291.1, "HSE06": 291.14, "RPBE": 291.02, "PBEsol": 291.1}, "shifts": [{"from": "free CH4's C bonded to 4 H", "eV": {"r²SCAN": 0.26, "HSE06": 0.3, "RPBE": 0.18, "PBEsol": 0.26}, "initial-state_part_in_r²SCAN_eV": 0.96, "final-state_part_in_r²SCAN_eV": -0.7}], "in_r²SCAN": {"bader_charge_without_and_with_the_hole_e": [0.0, -1.12]}}, {"line": "C 1s", "atom": "C5", "which_is": "C bonded to H and 2 C", "atoms_like_it_with_itself": 1, "bond_lengths_ang": {"H": [1.08], "C": [1.38, 1.43]}, "binding_energy_eV": {"r²SCAN": 289.33, "HSE06": 289.33, "RPBE": 289.26, "PBEsol": 289.44}, "shifts": [{"from": "free CH4's C bonded to 4 H", "eV": {"r²SCAN": -1.51, "HSE06": -1.51, "RPBE": -1.58, "PBEsol": -1.4}, "initial-state_part_in_r²SCAN_eV": -0.08, "final-state_part_in_r²SCAN_eV": -1.43}], "in_r²SCAN": {"bader_charge_without_and_with_the_hole_e": [0.0, -1.25]}}, {"line": "C 1s", "atom": "C6", "which_is": "C bonded to O and 2 C", "atoms_like_it_with_itself": 1, "bond_lengths_ang": {"O": [1.25], "C": [1.43, 1.51]}, "binding_energy_eV": {"r²SCAN": 291.85, "HSE06": 292.05, "RPBE": 291.63, "PBEsol": 291.84}, "shifts": [{"from": "free CH4's C bonded to 4 H", "eV": {"r²SCAN": 1.01, "HSE06": 1.21, "RPBE": 0.79, "PBEsol": 1.0}, "initial-state_part_in_r²SCAN_eV": 2.24, "final-state_part_in_r²SCAN_eV": -1.23}], "in_r²SCAN": {"bader_charge_without_and_with_the_hole_e": [0.89, -0.29]}}, {"line": "C 1s", "atom": "C7", "which_is": "C bonded to 3 H and C", "atoms_like_it_with_itself": 1, "bond_lengths_ang": {"H": [1.09, 1.09, 1.09], "C": [1.51]}, "binding_energy_eV": {"r²SCAN": 290.18, "HSE06": 290.25, "RPBE": 290.11, "PBEsol": 290.19}, "shifts": [{"from": "free CH4's C bonded to 4 H", "eV": {"r²SCAN": -0.66, "HSE06": -0.59, "RPBE": -0.73, "PBEsol": -0.65}, "initial-state_part_in_r²SCAN_eV": 0.1, "final-state_part_in_r²SCAN_eV": -0.76}], "in_r²SCAN": {"bader_charge_without_and_with_the_hole_e": [0.02, -1.09]}}, {"line": "O 1s", "atom": "O8", "which_is": "O bonded to C", "atoms_like_it_with_itself": 1, "bond_lengths_ang": {"C": [1.25]}, "hydrogen_bonds": ["accepted from N, 1.74 Å from the H"], "binding_energy_eV": {"r²SCAN": 536.06, "HSE06": 536.02, "RPBE": 535.99, "PBEsol": 536.19}, "shifts": [{"from": "free H2O's O bonded to 2 H", "eV": {"r²SCAN": -3.84, "HSE06": -3.88, "RPBE": -3.91, "PBEsol": -3.71}, "initial-state_part_in_r²SCAN_eV": -1.38, "final-state_part_in_r²SCAN_eV": -2.46}], "in_r²SCAN": {"bader_charge_without_and_with_the_hole_e": [-1.2, -0.7]}}], "agreement_of_the_functionals": {"shifts_whose_sign_they_agree_on": 8, "shifts_whose_sign_they_disagree_on": 0, "their_mean_span": "0.21 eV, or 17% of the shifts' mean size"}, "structure": {"about": "In Å. The atoms with lines are numbered.", "atoms": ["C1 0.00 0.00 0.00", "N2 1.28 -0.63 -0.22", "C3 1.46 -1.82 -0.80", "C4 0.26 -2.58 -1.25", "C5 2.74 -2.33 -0.97", "C6 3.91 -1.63 -0.55", "C7 5.26 -2.27 -0.77", "O8 3.87 -0.51 0.00", "H -0.65 -0.60 0.64", "H -0.53 0.20 -0.94", "H 0.17 0.95 0.50", "H 2.16 -0.18 0.06", "H 0.55 -3.52 -1.70", "H -0.31 -2.00 -1.98", "H -0.41 -2.78 -0.41", "H 2.84 -3.30 -1.44", "H 5.76 -2.40 0.19", "H 5.87 -1.60 -1.37", "H 5.19 -3.24 -1.27"]}, "run_times": ["the ground state of a molecule in VASP, in PBEsol and then RPBE and then r²SCAN and then HSE06 (19 atoms): 224 s on 16 vCPUs (AMD EPYC).", "a core hole of a molecule in VASP, in PBEsol and then RPBE and then r²SCAN and then HSE06, 8 runs (19 atoms): 152 to 344 s each on 16 vCPUs (AMD EPYC, Intel Xeon)."]}